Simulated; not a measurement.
{"fragment": "Si(CH3)2(OC(CH3)(CHC(CH3)(O)))", "formula": "SiC7H13O2", "face": "Ir(111)", "about": "Part of a network of reactions for the thermal atomic layer deposition of Ir on itself. The slab was cut from the crystal at rev-vdW-DF2's lattice (a = 3.859 Å), and is 11.1 Å thick, with its lowest 67% of atoms held. In rev-vdW-DF2's tests of this slab with Cl, CO and an adatom, a finer k-mesh than the energies' moved an energy of adsorption by up to 0.02 eV (1.0%), a wider cell (where the site was the same) by 0.05 eV (2.3%), and more held layers by 0.06 eV (2.9%), where the percentages are of those energies' mean size.", "method": "Plane-wave PAW DFT. rev-vdW-DF2 made the structures and vibrations, from starts that learned potentials proposed, and r²SCAN+rVV10, optB88-vdW and RPBE are single points on those structures. optB88-vdW is close kin to rev-vdW-DF2, so their agreement shows little, and RPBE has no dispersion, so it binds large fragments too weakly. A star marks what is adsorbed. Each fragment is alone in its cell on a clean face, where a film that grows is crowded and rough. Energies are electronic, with no zero-point energy unless they say so. The slab is Ir150, with its lowest 100 atoms held, in a cell of 1.61 nm² by 30 Å, with a dipole correction. Its k-mesh is 2×2 shifted for structures and 3×3 shifted for energies, which are extrapolated from a Gaussian smearing of 0.2 eV. Each energy had a search for lower electronic states. rev-vdW-DF2's also tested for a magnet, and the other methods have spin only where it found one. Free molecules and solids were relaxed in rev-vdW-DF2 too, in cells and meshes of their own, and each method has one cutoff for them and the slab. Atoms count as bonded within 1.22 times the sum of their covalent radii plus 0.1 Å, and hollows of different stacking aren't told apart. Wavenumbers are with the slab held still, so by the reduced mass the stretch of a bond to one of its atoms is too low, by up to about half where that atom is much the lighter.", "search": "The learned potential PET-MAD relaxed 112 starts, which were made by docking it at random sites. It then tried 96 changes to the lowest. Another learned potential relaxed 144 more starts. DFT relaxed 4 of the proposed structures.", "known_errors": ["Against 9 binding energies of H, O and small molecules on Ru, Rh and Ir, derived from measurements, the mean absolute error was 0.33 eV (29% of the mean size) in rev-vdW-DF2, 0.49 (43%) in r²SCAN+rVV10, 0.33 (29%) in optB88-vdW and 0.29 (25%) in RPBE. In rev-vdW-DF2, all of them were too strong. RPBE's error is mostly that of NH₃ and two alkanes, which it binds too weakly or not at all. In rev-vdW-DF2, 7 differences between them of over 0.2 eV (0.61 on average) were 25% off, and 100% had the right sign. So rev-vdW-DF2 missed our pass mark (0.2 eV and 25%, with differences under 50% off and 85% right in sign). Trends between faces are barely tested. No measured case had a halogen, a precursor or a large ligand, or was on Mo or a compound.", "A random 75 early fragments were searched again, about three times as hard and from another seed. In rev-vdW-DF2 that found a state over 0.1 eV lower (3% of a mean formation energy) in 6 of them, by at most 0.8 eV. The larger ones among them had had about 50 to 65 starts on PET-MAD, where later ones have 112."], "first_starts_that_became_something_else_on_PET-MAD": {"cyclo[C(CH3)CHC(CH3)OSi(CH3)2O]*": 2, "cyclo[C(CH3)(CHC(CH3)(O))OSi(CH3)2]*": 1, "[CH3][C]([O])[CH]1[C]2([CH3])[O][Si]12([CH3])[CH3]*": 1}, "formation_energy_eV": {"reaction": "7 CH4(g) + 2 H2O(g) + SiH4(g) → Si(CH3)2(OC(CH3)(CHC(CH3)(O)))* + 11.5 H2(g)", "rev-vdW-DF2": 2.49, "r²SCAN+rVV10": 2.65, "optB88-vdW": 2.34, "RPBE": 6.11, "range": "3.77 eV, 111% of their mean size (0.31 eV without RPBE)", "signs": "agree"}, "in_rev-vdW-DF2": {"bonded": "O to 1 Ir; C to 1 Ir (×2); Si to 1 Ir", "bonds_to_the_slab_Å": {"O6–Ir(s)": [2.13], "C7–Ir(s)": [2.17], "C9–Ir(s)": [2.15], "Si15–Ir(s)": [2.38]}, "own_bonds_Å": {"C1–C5": 1.5, "C5–O6": 1.27, "C5–C7": 1.46, "C7–C9": 1.54, "C9–C10": 1.53, "C9–O14": 1.41, "O14–Si15": 1.71, "Si15–C16": 1.89, "Si15–C20": 1.88}, "bader_charge_e": 0.27, "bader_charges_e": {"C1": 0.01, "C5": 0.78, "O6": -1.06, "C7": -0.1, "C9": 0.41, "C10": 0.02, "O14": -1.29, "Si15": 2.61, "C16": -0.7, "C20": -0.72}, "work_function_eV": {"clean": 5.75, "with_it": 4.86}, "d_band_centre_of_the_bonded_atoms_when_clean_eV": -2.13, "largest_move_of_a_slab_atom_Å": 0.12, "wavenumbers_cm-1": "44 54 92 99 108 124 138 156 167 194 205 222 232 246 248 272 292 306 334 374 453 483 516 580 611 636 660 706 711 751 770 795 824 910 918 964 970 987 1020 1063 1110 1179 1221 1232 1312 1339 1344 1381 1386 1389 1394 1407 1414 1420 1431 1469 2903 2919 2926 2940 2986 2997 2999 3002 3012 3021 3029 3056 3062", "poses_and_their_eV_above_it_on_the_structures_mesh": [["O to 1 Ir; C to 1 Ir (×2); Si to 1 Ir", 0.0], ["O to 1 Ir (×2); C to 1 Ir (×2); Si to 2 Ir", 0.03], ["O to 1 Ir; C to 1 Ir (×2); Si to 1 Ir", 0.04]], "structure_Å": "C1 0.00 0.00 3.67; H2 -0.75 -0.80 3.73; H3 0.06 0.53 4.63; H4 0.99 -0.42 3.47; C5 -0.35 0.98 2.59; O6 -1.53 0.94 2.12; C7 0.61 1.99 2.18; H8 1.56 1.92 2.73; C9 0.10 3.44 2.19; C10 -1.12 3.72 3.07; H11 -1.98 3.11 2.79; H12 -1.41 4.77 3.00; H13 -0.85 3.51 4.12; O14 1.20 4.21 2.64; Si15 1.34 5.91 2.42; C16 0.08 6.89 3.42; H17 -0.94 6.87 3.01; H18 0.06 6.54 4.47; H19 0.41 7.94 3.42; C20 3.00 6.23 3.23; H21 3.25 7.30 3.19; H22 3.83 5.67 2.76; H23 2.94 5.92 4.29; Ir(s) -1.73 1.42 0.06; Ir(s) 1.04 1.45 0.12; Ir(s) -0.32 3.81 0.11; Ir(s) 1.05 6.20 0.08"}, "run_times": ["a search for a fragment's poses with the learned potential PET-MAD (173 atoms): 1,211 s on 16 vCPUs (Intel Xeon).", "relaxations with a learned potential, and not DFT (173 atoms): 33 s on one shared H100.", "rev-vdW-DF2 relaxation of a slab, 5 runs (150 to 173 atoms): 177 to 1,705 s each on 16 vCPUs (AMD EPYC, Intel Xeon).", "a run of the DFT code that needed more memory, 3 runs (150 to 173 atoms): 260 to 338 s each on 16 vCPUs (AMD EPYC, Intel Xeon).", "rev-vdW-DF2 single point on a slab, with a search for lower electronic states, 3 runs (150 to 173 atoms): 788 to 2,893 s each on 32 vCPUs (AMD EPYC, Intel Xeon).", "r²SCAN+rVV10 single point on a slab, with a search for lower electronic states, 2 runs (150 to 173 atoms): 475 to 2,507 s each on 16 vCPUs (AMD EPYC, Intel Xeon).", "optB88-vdW single point on a slab, with a search for lower electronic states, 2 runs (150 to 173 atoms): 189 to 238 s each on 16 vCPUs (AMD EPYC).", "RPBE single point on a slab, with a search for lower electronic states, 2 runs (150 to 173 atoms): 123 to 282 s each on 16 vCPUs (AMD EPYC).", "rev-vdW-DF2 single point on a slab, with a search for lower electronic states (150 atoms): 111 s on 16 vCPUs (AMD EPYC).", "rev-vdW-DF2 force constants of an adsorbate by finite differences in the DFT code, 4 runs (173 atoms): 1,557 to 3,349 s each on 16 vCPUs (AMD EPYC, Intel Xeon)."]}